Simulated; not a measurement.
{"formula": "RbDyS2", "space_group": "R-3m", "property": "doping limits", "method": {"name": "r²SCAN+rVV10 supercells of the charged native defects, at one k-point, corrected for their size, and set against HSE06's band edges", "program": "VASP 6.6.1, with our DFT code for the band edges and the permittivity, and pydefect 0.10.1 for the correction", "known_error": "Where two crystals' limits differed by 0.75 eV or more, the one with the lower value had reached the higher measured carrier density in 26 of 26 p-type pairs, mostly against three oxides, and 36 of 47 n-type ones, and in wide gaps the limits can be too hopeful by 0.7 eV or more."}, "notes": ["The limits are from vacancies of Rb, Dy and S; interstitial Rb, Dy and S; the antisites S on Rb, S on Dy, Rb on S, Dy on S, Dy on Rb and Rb on Dy. Net charges are in brackets, with any spin. With its electrons paired, each is taken at its usual charges, or, if it has none, at growing charges of both signs, up to one that is too great for it, and beyond 4 only as far as its ions' full charges lead. Unpaired electrons are tried where one of those states has a level for them. A listed state needn't be the defect's stable one anywhere in the gap, and at a high charge may include carriers that the host traps beside it. The supercell has 48 atoms, and its images lie 11.3 Å apart. There, at one mean-value k-point, away from Γ, VASP relaxed 70 defect structures with PBEsol, and then, with r²SCAN+rVV10, each defect's best at each charge that it held. A relaxation stops, often at its first step in the second functional, once it is predicted to gain under 4 meV more in the first or 8 meV in the second, and that gain is counted. One that runs out of steps may have up to 50 meV left. The size correction (after Kumagai and Oba) uses a static permittivity of 7.3 to 13.0 by axis.", "A limit is the Fermi level at which the first of these native defects costs nothing, and says nothing of whether a dopant dissolves or is shallow.", "The remaining notes are on the crystal's structure and ground state.", "Dy is calculated as trivalent, with its 4f electrons held in the core, so their moment and levels are left out. Its PAW file is pslibrary's, regenerated with an added f projector that was set by agreement with VASP.", "The gap in r²SCAN+rVV10 is usually too narrow, but the 4f levels that are left out, above all Pr's and Tb's, can really lie inside a wide gap, and make the real one narrower still."], "values": {"host_band_gap_eV": 3.19, "p_type_limit_above_valence_band_eV": -0.15, "n_type_limit_below_conduction_band_eV": -0.93, "growth_for_these_limits": "the best for each doping"}, "structure": {"cell": {"a": 4.036, "c": 22.828}, "sites": [["Rb", "3a", 0, 0, 0], ["Dy", "3b", 0, 0, 0.5], ["S", "6c", 0, 0, 0.2312]], "relaxed_in": "r²SCAN+rVV10", "starting_structure": "a measured one from the Crystallography Open Database"}, "ground_state": {"method": "r²SCAN+rVV10", "program": "our DFT code", "energy_above_hull_meV_per_atom": 0, "magnetic_order_without_4f_moments": "none"}, "notes_on_the_results": {"notes": ["Aligned by the mean electrostatic potential, HSE06's valence-band top lies 0.36 eV below r²SCAN+rVV10's, and its conduction-band bottom 0.23 eV above r²SCAN+rVV10's, whose gap is 2.61 eV with the supercell's settings. The 4f electrons of Dy are held in the core, so any band edge, level or trapping that they would bring is left out. The chemical potentials are bounded by the crystal's competing phases, calculated in our DFT code with r²SCAN+rVV10 at 0 K. Any lower form of its own formula is ignored.", "p-type limit: −0.15 eV, counted from the valence-band top into the gap, and so inside the band. Only with the Fermi level there would Dy on Rb (2+) cost nothing. In a gap this wide, the error in that edge leaves it open whether p-type doping is hindered. This is in the growth that favours p-type doping most, with chemical potentials, counted from the elements at 0 K, of −1.74 eV for Rb, −6.05 eV for Dy and −0.47 eV for S, in equilibrium with solid Rb₂S₃ from the Materials Project and solid Rb₂S₂ from the Materials Project.", "In that growth, with the Fermi level at the valence-band top, the formation energies, in the order in which the donors would pin it, are 0.31 eV for Dy on Rb (2+), 0.34 eV for the S vacancy (2+), 1.28 eV for Rb on S (3+), 2.36 eV for interstitial Dy (3+), 2.40 eV for S on Rb (3+), 2.20 eV for S on Rb (2+, spin 1/2), 6.10 eV for Dy on S (5+), 2.53 eV for S on Dy (2+, spin 1/2), 6.14 eV for Dy on S (4+, spin 1/2), 3.44 eV for Rb on S (2+, spin 1/2), 1.74 eV for interstitial Rb (+), 2.11 eV for the S vacancy (+, spin 1/2), 2.16 eV for S on Dy (+), 4.62 eV for interstitial Dy (2+, spin 1/2), 7.16 eV for Dy on S (3+), 2.42 eV for S on Rb (+), 8.99 eV for Dy on S (2+, spin 1/2), 6.16 eV for Rb on S (+) and 11.35 eV for Dy on S (+, spin 1). Where a defect costs more at a greater charge, by these energies it never takes that charge with the Fermi level in the gap. Dy on Rb (2+) has 6 S at 2.90 to 2.94 Å, where Rb had 6 S at 3.30 Å.", "n-type limit: −0.93 eV, counted from the conduction-band bottom into the gap, and so inside the band. Only with the Fermi level there would Rb on Dy (2−) and the Rb vacancy (−) cost nothing. This is in the growth that favours n-type doping most, with chemical potentials, counted from the elements at 0 K, of 0.00 eV for Rb, −0.60 eV for Dy and −4.07 eV for S, in equilibrium with elemental Rb and solid DyS from the Materials Project.", "In that growth, with the Fermi level at the conduction-band bottom, the formation energies, in the order in which the acceptors would pin it, are 1.86 eV for Rb on Dy (2−), 0.94 eV for the Rb vacancy (−), 3.63 eV for the Dy vacancy (3−), 10.09 eV for S on Dy (5−), 6.27 eV for S on Rb (3−), 9.25 eV for S on Dy (4−, spin 1/2), 7.32 eV for Dy on S (3−), 5.24 eV for interstitial S (2−), 8.16 eV for S on Dy (3−), 5.57 eV for the Dy vacancy (2−, spin 1/2), 5.68 eV for S on Rb (2−, spin 1/2), 6.44 eV for Dy on S (2−, spin 1/2), 4.63 eV for Rb on Dy (−, spin 1/2), 9.56 eV for S on Dy (2−, spin 1/2), 5.51 eV for Dy on S (−), 5.97 eV for interstitial S (−, spin 1/2), 5.98 eV for S on Rb (−) and 10.53 eV for S on Dy (−). Where a defect costs more at a greater charge, by these energies it never takes that charge with the Fermi level in the gap. Rb on Dy (2−) has 6 S at 3.08 Å, where Dy had 6 S at 2.76 Å.", "HSE06 often falls short in a gap this wide. DD-RSH-CAM, a hybrid whose exact exchange follows the crystal's screening in r²SCAN, puts the band edges 3.9 eV apart, by our DFT code and without spin–orbit coupling. With its edges in place of HSE06's, the same defects would give a p-type limit of 0.28 eV and an n-type limit of −0.61 eV. In our tests on four oxides and nitrides, published n-type limits lay within about 0.2 eV of DD-RSH-CAM's, and three p-type ones between the two hybrids'.", "S on Dy (3+) is left out, since it doesn't hold that charge here, and takes electrons from the valence band or from distant atoms. The S vacancy (2−), the S vacancy (−) and Rb on S (−) are left out, since each doesn't hold that charge here, and gives electrons to the conduction band or to distant atoms. Whether a defect holds a charge was tested only in PBEsol or r²SCAN, so a state that is left out might be held with the Fermi level between r²SCAN's band edge and HSE06's. Both limits lie beyond r²SCAN's own band edges, so such a state could pin the Fermi level sooner. A hole or an electron in a wide orbital that is made of a band's own states is taken to move with that band's edge from r²SCAN to HSE06. The formation energies above include that change, which is 0.36 eV for S on Dy (2+, spin 1/2) and 0.36 eV for Rb on Dy (−, spin 1/2). Far inside a band, a charge state that wasn't calculated can form first. So may one that the defect doesn't hold at the band's edge. Such a limit can therefore be too hopeful, by up to about 1 eV."]}, "run_times": {"this_property": ["Our DFT code, r²SCAN single point, 2 runs (4 atoms): 5 s (100 k-points) and 6 s (432 k-points) on 4 vCPUs (AMD EPYC).", "Our DFT code, r²SCAN single point with band energies, 3 runs (4 atoms): from 5 s (100 k-points, bands at 8 k-points) to 6 s (196 k-points, bands at 4 k-points) on 4 vCPUs (AMD EPYC), summing to 17 s.", "Our DFT code, HSE06 single point (4 atoms, 100 k-points): 11 s on 16 vCPUs (AMD EPYC).", "Our DFT code, r²SCAN DFPT Γ-point phonons, permittivity and Born charges with their ground state (4 atoms, 100 k-points, 240-point k-mesh for the field's response in a reduced basis, 1,400-point k-mesh for the sum of the electric susceptibility): 2.7 min on 4 vCPUs (AMD EPYC).", "pydefect, finite-size charge corrections, 109 runs: 1 to 3 s each on 4 vCPUs, summing to 3.7 min.", "Our DFT code, r²SCAN DFPT permittivity and Born charges with their ground state (4 atoms, 100 k-points, 240-point k-mesh for the field's response in a reduced basis, 1,400-point k-mesh for the sum of the electric susceptibility): 2.0 min on 4 vCPUs (AMD EPYC).", "Our DFT code, RPA@r²SCAN dielectric matrix at one q-point with its ground state (4 atoms, 4 k-points, 964 empty bands, 150 eV screening cutoff): 6 s on 16 vCPUs (AMD EPYC).", "Our DFT code, DD-RSH-CAM single point (4 atoms, 100 k-points): 14 s on 16 vCPUs (AMD EPYC).", "Its runs, timed or not, include those on the perfect crystal, and any on an element, but not those behind its hull of competing phases."]}}